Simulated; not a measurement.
{"formula": "Yb(OH)2Cl", "space_group": "Pnma", "property": "electronic permittivity and Born charges", "method": {"name": "HSE06 perturbation theory, with the ions held, on the structure from r²SCAN+rVV10, in its magnetic order", "program": "dft", "known_error": "In our tests of HSE06 on 15 magnetic insulators, beside four in which it gave no value or didn't finish, the electronic permittivity was typically 6% from the measured one, and no crystal's mean error was much over 10%, except in two compounds of Eu, whose values were 20 and 51% too high, but no tested crystal was molecular or hydrogen-bonded or was made of layers or chains."}, "notes": ["The indices and the reflectance, at normal incidence, hold well below the gap and above the vibrations, and the polarisability is by Clausius and Mossotti's relation. A single permittivity is a mean over directions, and the single index and the reflectance follow from the mean electronic permittivity. The principal indices are listed lowest first, and the birefringence is their spread.", "Tensors have x along a and y in the plane of a and b, and a Born tensor is that of the atom at its site's listed position, with a row for each direction of the field. An element's sites are numbered in the structure's order.", "The structure's stability wasn't tested in HSE06.", "The values leave out spin–orbit coupling.", "The remaining notes are on the crystal's structure and ground state.", "r²SCAN binds trivalent Yb too weakly, by about 0.6 eV for each Yb atom beyond its usual error, and divalent YbCl₂ by 0.4, in our tests against measurement. It also puts Yb's filled 4f levels too high, which narrows the gap of a compound of divalent Yb or closes it.", "Beside the open 4f shell of trivalent Ce, Eu or Yb, the gap in r²SCAN+rVV10 usually opens at the 4f levels, and was 4 to 8 times too narrow in our tests on five oxides.", "r²SCAN+rVV10 can choose the wrong magnetic order, or give one to a crystal that really has none."], "caution": "Some of these results are doubtful; see the notes after them.", "structure": {"cell": {"a": 12.559, "b": 3.53, "c": 6.11}, "sites": [["Yb", "4c", 0.0546, 0.25, 0.2515], ["O", "4c", 0.0453, 0.25, 0.8678], ["O", "4c", 0.4185, 0.25, 1.0014], ["H", "4c", 0.1165, 0.25, 0.8063], ["H", "4c", 0.3453, 0.25, 0.0515], ["Cl", "4c", 0.2869, 0.25, 0.6054]], "relaxed_in": "r²SCAN+rVV10", "starting_structure": "a calculated one from the Materials Project"}, "values": {"electronic_permittivity": 3.29, "refractive_index": 1.81, "principal_refractive_indices": [1.78, 1.824, 1.839], "birefringence": 0.059, "reflectance_below_the_gap": 0.084, "electronic_polarisability_Å3_per_formula_unit": 7.0, "electronic_permittivity_tensor": [[3.33, 0, 0], [0, 3.38, 0], [0, 0, 3.17]], "born_charges_e": [{"site": "Yb", "mean": 3.69, "tensor": [[3.43, 0, -0.15], [0, 4.01, 0], [-0.03, 0, 3.64]]}, {"site": "O1", "mean": -1.72, "tensor": [[-1.56, 0, -0.23], [0, -1.87, 0], [-0.32, 0, -1.71]]}, {"site": "O2", "mean": -1.74, "tensor": [[-1.64, 0, -0.27], [0, -1.71, 0], [-0.2, 0, -1.87]]}, {"site": "H1", "mean": 0.51, "tensor": [[0.67, 0, -0.14], [0, 0.39, 0], [-0.07, 0, 0.48]]}, {"site": "H2", "mean": 0.52, "tensor": [[0.62, 0, -0.06], [0, 0.56, 0], [-0.1, 0, 0.36]]}, {"site": "Cl", "mean": -1.26, "tensor": [[-1.51, 0, -0.21], [0, -1.38, 0], [-0.22, 0, -0.9]]}]}, "ground_state": {"method": "r²SCAN+rVV10", "program": "dft", "energy_above_hull_meV_per_atom": 0, "magnetic_order": "antiferromagnetic"}, "notes_on_the_results": {"notes": ["Light that passes straight through the layers has indices of 1.780 and 1.839, which differ by 0.059.", "Where the gap without exact exchange is narrow or closed, as it is here, HSE06's electronic permittivity can be far off."]}, "run_times": {"this_property": ["HSE06 single point (24 atoms, 30 k-points, spin-polarised): 8.5 min on 16 vCPUs (Intel Xeon).", "HSE06 DFPT permittivity and Born charges with their ground state (24 atoms, 30 k-points, spin-polarised): 25 min on 32 vCPUs (AMD EPYC).", "Together these used 15 vCPU-hours."]}}